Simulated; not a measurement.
{"formula": "TiNiH3", "space_group": "Cmcm", "property": "Bader charges", "method": {"name": "r²SCAN, with Bader's analysis of the density", "program": "our DFT code", "known_error": "In our tests on over 100 crystals, our DFT code's and VASP's mean charges of an element differed by 0.01 e in the median, and by about 0.3 e at most, in perchlorates, where our DFT code's match a calculation with all the electrons."}, "notes": ["Sites are numbered by element in the order of the structure's list, and are given only where an element's atoms differ by 0.05 e or more.", "A Bader charge is not an oxidation state: in a salt it's usually smaller, and in an alloy it also counts how the atoms share the space.", "Our own script averages the atoms' charges, and gives any maximum of the density on a bond between two like atoms of a non-metal or metalloid to those atoms.", "Electrons between the atoms, as in an electride, count as an atom's unless the density has a maximum there."], "structure": {"cell": {"a": 3.283, "b": 9.977, "c": 4.151}, "sites": [["Ti", "4c", 0, 0.1433, 0.25], ["Ni", "4c", 0, 0.4306, 0.25], ["H", "4c", 0, 0.9359, 0.25], ["H", "8f", 0, 0.3106, 0.5091]], "relaxed_in": "r²SCAN", "starting_structure": "a calculated one, made by putting other elements into a structure from the Materials Project or the Crystallography Open Database and relaxing it with the learned potential PET-OMat"}, "values": {"mean_charges_e": {"Ti": 1.61, "Ni": -0.2, "H": -0.47}, "charges_of_unlike_sites_e": {"H1": -0.39, "H2": -0.51}, "mean_basin_volumes_Å3": {"Ti": 9.1, "Ni": 11.5, "H": 4.5}}, "ground_state": {"method": "r²SCAN", "program": "our DFT code", "energy_above_hull_meV_per_atom": 0, "magnetic_order": "none"}, "run_times": {"this_property": ["Our DFT code, r²SCAN single point with Bader charges (10 atoms, 1,200 k-points): 21 s on 4 vCPUs (Intel Xeon)."]}}